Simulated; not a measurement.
{"property": "how strain changes a hop's barrier", "host": "4H-SiC", "formula": "SiC", "defect": "an interstitial Pt", "symbol": "Pt_i", "method": "Plane-wave PAW DFT, in a supercell of 160 sites with one k-point away from Γ, Gaussian smearing of 0.01 eV and no symmetry, at 0 K and without vibrations, dispersion or spin–orbit coupling. The starts are the lowest form and the highest saddle of the lowest path for long-range travel that a search with elastic bands had found in r²SCAN, without strain and with an older build. r²SCAN relaxed the atoms to 0.005 eV/Å without strain, and to 0.01 at each strain of the series. The saddle, to twice those forces, came from a minimum-mode search that tested its curvature and order once but not its ends, and was mostly followed by relaxations across that mode and our own Newton steps along it. HSE06 and PBEsol each moved the atoms again, without strain. Each method has its own lattice and elastic constants, and its cutoff's middle is 570 eV in r²SCAN, 390 eV in HSE06 and 390 eV in PBEsol. Each relaxed cell was searched for lower electronic states. A strained one starts from the unstrained structure and magnetic order, so another form may come lower under strain. Dipoles come from the stress less the perfect supercell's, averaged over the defect's own symmetry.", "known_error": "This kind missed its check against measurements. The main methods missed five measured migration volumes, all small, by 93% of their mean size on average. Only one was in a host with a gap, germanium, where r²SCAN has the right sign but over twice the size. No saddle's anisotropy was checked. A migration volume can depend on the supercell's size, mostly in oxides and Ge. In r²SCAN a larger supercell changed 13 of 77 migration volumes by over 10% and 0.5 Å³, with a median of 19% among those. Ten of them were among the 32 in oxides, and two among the five in Ge.", "definitions": "Strain and stress are positive in tension. The conventional cell's a lies along x and its b in the plane of x and y, and tensors are listed as xx, yy, zz, yz, xz and xy. The elastic dipole is minus the formation energy's slope in the strain, with the atoms' chemical potentials fixed. The relaxation volume is that energy's slope in the pressure, where 1 Å³ is 6.24 meV/GPa. It's the crystal's change of volume at a fixed number of sites. An atom's listed neighbours are only its nearest, and may leave out bonds that are over about a tenth longer. The barrier is the saddle's energy over the lowest form's, which needn't lie beside it, and leaves out the defect's formation. The migration dipole is the saddle's less the mean over the lowest form's orientations, and a positive migration volume means that pressure raises the barrier. Under biaxial strain the crystal is a film on the named plane with a free face, and under uniaxial stress a bar along the named direction with free sides, both by linear elasticity. Slopes are for the printed orientation under each equivalent plane or direction. The series takes at each sign the one that lowers the energy most, as if the defect could turn, and does so for the form and the saddle separately, so it gives the easiest copy of this hop, which needn't be enough for long-range travel. The barrier's slopes hold only while a strain splits the lowest form's orientations by less than kT.", "notes": ["This charge needn't be the stable one at a given Fermi level.", "Without strain, one such path runs only within one plane, or any equivalent one, and the search found none as low that spreads further."], "host_crystal": {"space_group": "P6_3mc", "a_b_c_Å": {"r²SCAN": [3.078, 3.078, 10.077], "HSE06": [3.073, 3.073, 10.056], "PBEsol": [3.078, 3.078, 10.075]}, "volume_per_atom_Å3": {"r²SCAN": 10.33, "HSE06": 10.28, "PBEsol": 10.33}, "bulk_modulus_GPa": {"r²SCAN": 227, "HSE06": 233, "PBEsol": 222}, "elastic_constants_in_r²SCAN_GPa": {"C11": 525, "C12": 108, "C13": 51, "C33": 573, "C44": 172, "C66": 208}, "band_gap_eV": {"r²SCAN": 2.61, "HSE06": 3.15, "PBEsol": 2.12}, "gap_under_pressure_meV_per_GPa": {"r²SCAN": 2.3, "HSE06": 2.4, "PBEsol": 1.1}}, "lowest_form": {"charge": 0, "net_spin_μB": 0, "structure_in_r²SCAN": {"point_group_within_0.1_Å": "1", "in_words": "One Pt lies between the sites, with 2 C at 2.00 to 2.02 Å, 3 Si at 2.12 to 2.29 Å, 1 C at 2.23 Å and 2 Si at 2.51 to 2.59 Å. One C has 3 Si at 1.78 to 1.90 Å and 1 Pt at 2.00 Å, and lies 0.61 Å from a site of C, which in the perfect crystal has 4 neighbours at a mean 1.89 Å. The host's other largest moves are Si by 0.56 Å.", "nearest_atoms_Å": ["C -0.98 0.17 -0.05", "Pt 0.98 -0.17 0.05", "Si -2.09 1.31 0.74", "Si -0.58 0.38 -1.84", "Si -0.69 -1.51 0.78", "C 2.88 0.53 0.09", "Si 1.43 1.71 0.93", "C 1.06 -2.39 0.07", "Si 2.71 -1.47 0.80", "Si 2.66 0.46 -1.82"]}, "Bader_charges_and_volumes_in_r²SCAN": "Pt -1.03 e and 17.0 Å³; C -2.39 e and 13.9 Å³; the perfect host's C -2.89 e and 16.5 Å³; the perfect host's Si +2.89 e and 4.2 Å³", "elastic_dipole_eV": {"r²SCAN": [36.9, 36.9, 21.1, 2.0, 3.1, 7.4], "HSE06": [36.8, 36.4, 20.9, 1.9, 3.1, 7.3], "PBEsol": [34.2, 34.7, 20.5, 1.6, 2.8, 6.5]}, "relaxation_volume_Å3": {"r²SCAN": 22.3, "HSE06": 21.6, "PBEsol": 21.5}}, "saddle": {"charge": 0, "net_spin_μB": 0, "structure_in_r²SCAN": {"point_group_within_0.1_Å": "1", "in_words": "One Pt lies between the sites, with 3 C at 2.00 to 2.25 Å, 2 Si at 2.12 to 2.19 Å, 1 Si at 2.37 Å and 1 Si at 2.59 Å. One C has 3 Si at 1.77 to 1.84 Å and 1 Pt at 2.00 Å, and lies 0.75 Å from a site of C, which in the perfect crystal has 4 neighbours at a mean 1.89 Å. The host's other largest moves are Si by 0.53 Å and Si by 0.51 Å.", "nearest_atoms_Å": ["C 0.39 -0.89 0.25", "Pt -0.39 0.89 -0.25", "Si 1.95 -1.17 1.04", "Si -1.23 -1.19 1.04", "Si 0.40 -0.66 -1.58", "C -1.29 2.66 0.43", "Si 0.45 2.05 1.31", "C 0.33 1.77 -2.19", "Si -1.25 2.62 -1.61"]}, "Bader_charges_and_volumes_in_r²SCAN": "Pt -1.02 e and 17.6 Å³; C -2.39 e and 13.4 Å³", "elastic_dipole_eV": {"r²SCAN": [27.4, 48.3, 25.4, 3.9, 2.4, -0.7], "HSE06": [26.9, 47.8, 25.4, 4.0, 2.4, -0.8], "PBEsol": [26.0, 44.6, 24.4, 3.7, 2.2, -0.7]}, "relaxation_volume_Å3": {"r²SCAN": 23.8, "HSE06": 23.0, "PBEsol": 22.8}}, "hop": {"largest_moves_between_its_ends": "Pt by (1.1, 0.1, -0.9) Å", "barrier_eV": {"r²SCAN": 0.95, "HSE06": 0.94, "PBEsol": 0.94}, "migration_dipole_eV": {"r²SCAN": [-9.5, 11.4, 4.2, 3.9, 2.4, -0.7], "HSE06": [-9.7, 11.1, 4.5, 4.0, 2.4, -0.8], "PBEsol": [-8.5, 10.1, 3.9, 3.7, 2.2, -0.7]}, "migration_volume_Å3": {"r²SCAN": 1.5, "HSE06": 1.4, "PBEsol": 1.3}, "slopes_of_the_barrier": {"meV_per_%_of_biaxial_strain": {"(0 0 1)": {"r²SCAN": -11, "HSE06": -6, "PBEsol": -8}}, "meV_per_%_of_strain_under_uniaxial_stress": {"[1 0 0]": {"r²SCAN": 121, "HSE06": 124, "PBEsol": 110}, "[1 1 0]": {"r²SCAN": -61, "HSE06": -57, "PBEsol": -53}, "[0 1 0]": {"r²SCAN": -74, "HSE06": -74, "PBEsol": -67}}}, "classical_rates_with_an_assumed_prefactor_of_1e13_per_s": {"at_400_°C": {"log10_of_hops_per_s": {"r²SCAN": 5.9, "HSE06": 6.0, "PBEsol": 6.0}, "factor_at_1_GPa_of_pressure": {"r²SCAN": 0.86, "HSE06": 0.86, "PBEsol": 0.87}, "range_of_the_methods_in_decades": 0.1}, "at_1000_°C": {"log10_of_hops_per_s": {"r²SCAN": 9.2, "HSE06": 9.3, "PBEsol": 9.3}, "factor_at_1_GPa_of_pressure": {"r²SCAN": 0.92, "HSE06": 0.92, "PBEsol": 0.93}, "range_of_the_methods_in_decades": 0.1}}}, "agreement_of_the_methods": "Each of the defect's volumes and slopes has 3 methods. Of the 7 that aren't close to zero, they agree on every sign, and their range is a median 10% of the largest size.", "series_in_r²SCAN": {"hydrostatic_pressure": {"volume_change_%": [-1.5, 0.0, 1.5], "pressure_GPa": [3.51, 0.0, -3.3], "lowest_form": {"change_in_formation_energy_meV": [482, 0, -466], "mean_distance_from_Pt_to_its_3_nearest_C_Å": [2.072, 2.08, 2.087]}, "saddle": {"change_in_formation_energy_meV": [514, 0, -496], "mean_distance_from_Pt_to_its_2_nearest_C_Å": [2.048, 2.053, 2.057]}, "barrier_eV": [0.983, 0.952, 0.922]}, "biaxial_strain_on_(0 0 1)": {"strain_%": [-2.0, -1.0, 0.0, 1.0, 2.0], "stress_GPa": [-13.58, -6.51, 0.0, 5.98, 11.45], "volume_change_per_unit_strain": 1.82, "lowest_form": {"change_in_formation_energy_meV": [1460, 716, 0, -687, -1350], "mean_distance_from_Pt_to_its_3_nearest_C_Å": [2.051, 2.065, 2.08, 2.095, 2.115]}, "saddle": {"change_in_formation_energy_meV": [1438, 718, 0, -705, -1392], "mean_distance_from_Pt_to_its_2_nearest_C_Å": [2.026, 2.04, 2.053, 2.066, 2.079]}, "barrier_eV": [0.93, 0.954, 0.952, 0.934, 0.91]}, "uniaxial_stress_along_[1 0 0]_unless_another_is_named": {"strain_%": [-1.0, 0.0, 1.0], "stress_GPa": [-5.12, 0.0, 4.86], "volume_change_per_unit_strain": 0.73, "lowest_form": {"direction": ["[0 1 0]", null, "[1 1 0]"], "change_in_formation_energy_meV": [201, 0, -361], "mean_distance_from_Pt_to_its_3_nearest_C_Å": [2.075, 2.08, 2.088]}, "saddle": {"direction": ["[1 0 0]", null, "[0 1 0]"], "change_in_formation_energy_meV": [155, 0, -350], "mean_distance_from_Pt_to_its_2_nearest_C_Å": [2.048, 2.053, 2.062]}, "barrier_eV": [0.906, 0.952, 0.963]}}, "run_times": ["r²SCAN relaxation and search for lower states of the perfect supercell, in the DFT code (160 atoms): 89 s on 8 vCPUs (AMD EPYC).", "r²SCAN relaxation and search for lower states, in the DFT code (161 atoms): 120 s on 8 vCPUs (AMD EPYC).", "r²SCAN relaxations and searches for lower states under strain of the perfect supercell, in the DFT code, 5 runs (160 atoms): 114 to 222 s each on 8 vCPUs (AMD EPYC).", "r²SCAN relaxations and searches for lower states under strain, in the DFT code (161 atoms): 804 s on 8 vCPUs (AMD EPYC).", "r²SCAN saddle search and search for lower states, in the DFT code (161 atoms): 1,034 s on 8 vCPUs (Intel Xeon).", "r²SCAN saddle searches and searches for lower states under strain, in the DFT code (161 atoms): 890 s on 8 vCPUs (AMD EPYC).", "HSE06 relaxation and search for lower states of the perfect supercell, in the DFT code (160 atoms): 23 s on one H100.", "HSE06 relaxation and search for lower states, in the DFT code (161 atoms): 19 s on one H200.", "HSE06 saddle search and search for lower states, in the DFT code (161 atoms): 24 s on one H200.", "PBEsol relaxation and search for lower states of the perfect supercell, in the DFT code (160 atoms): 33 s on 8 vCPUs (AMD EPYC).", "PBEsol relaxation and search for lower states, in the DFT code (161 atoms): 43 s on 8 vCPUs (AMD EPYC).", "PBEsol saddle search and search for lower states, in the DFT code (161 atoms): 51 s on 8 vCPUs (AMD EPYC)."]}